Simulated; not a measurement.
{"formula": "C8H20N2NiO6", "space_group": "P2_1/c", "property": "effective masses", "method": {"name": "r²SCAN+rVV10 without spin–orbit coupling or phonons, as the bare bands' conductivity masses, averaged over each edge's carriers at 300 K", "program": "The DFT code and BoltzTraP2 26.3.1"}, "notes": ["A carrier's mass is the harmonic mean over directions.", "The distance to the next band is the least at one k-point, among the states within 0.1 eV of the edge.", "A density-of-states mass is that of one band with both spins which would hold as many carriers.", "The moments are held in their order, which a real crystal may have lost at 300 K. Another order, even of nearly the same energy, can halve or double a heavy mass.", "Values are capped at 50 mₑ. A heavier mass is only rough, and the interpolation's noise can make it far too light.", "Coordinates of k are in the reciprocal axes of the conventional cell.", "The remaining notes are on the crystal's structure and ground state.", "Without a U, the gap in r²SCAN+rVV10 of a compound with moments on an open d shell can be several times too narrow.", "r²SCAN+rVV10 can choose the wrong magnetic order, or give one to a crystal that really has none."], "caution": "Some of these results are doubtful; see the notes after them.", "values": {"electron_mass_mₑ": "over 50", "electron_masses_by_direction_mₑ": {"at 11° from a": "over 50", "along b": "over 50", "at 11° from the normal to the ab plane": "over 50"}, "electron_density_of_states_mass_mₑ": 14, "effective_density_of_conduction_states_at_300_K_per_cm3": 1.3e+21, "conduction_bottom_at": "zone-boundary point k = (0.5, 0, 0)", "distance_to_the_next_conduction_band_of_its_spin_eV": 0.0, "distance_to_the_conduction_bottom_of_the_other_spin_eV": 1.16, "hole_mass_mₑ": 8.9, "hole_masses_by_direction_mₑ": {"at 2° from the normal to the bc plane": 4.3, "at 2° from c": 18, "along b": 20}, "hole_density_of_states_mass_mₑ": 5.7, "effective_density_of_valence_states_at_300_K_per_cm3": 3.4e+20, "valence_top_at": "near k = (0, 0.25, 0)", "distance_to_the_next_valence_band_of_its_spin_eV": 0.0, "distance_to_the_valence_top_of_the_other_spin_eV": 0.62}, "structure": {"cell": {"a": 5.205, "b": 8.884, "c": 12.892, "beta": 92.17}, "sites": [["N", "4e", 0.2294, 0.1614, 0.9357], ["H", "4e", 0.044, 0.5913, 0.9016], ["H", "4e", 0.0567, 0.6627, 0.3501], ["H", "4e", 0.1618, 0.6491, 0.027], ["H", "4e", 0.1595, 0.1982, 0.8652], ["H", "4e", 0.3109, 0.109, 0.4746], ["H", "4e", 0.3542, 0.2422, 0.5753], ["H", "4e", 0.3186, 0.5365, 0.2442], ["H", "4e", 0.4125, 0.1233, 0.9253], ["H", "4e", 0.449, 0.1456, 0.7323], ["H", "4e", 0.4766, 0.5022, 0.8587], ["Ni", "2a", 0, 0, 0], ["C", "4e", 0.0407, 0.6817, 0.9593], ["C", "4e", 0.2318, 0.2114, 0.5083], ["C", "4e", 0.2851, 0.0216, 0.2088], ["C", "4e", 0.4892, 0.0261, 0.7223], ["O", "4e", 0.1275, 0.1158, 0.2431], ["O", "4e", 0.1515, 0.6842, 0.4186], ["O", "4e", 0.271, 0.535, 0.6184]], "relaxed_in": "r²SCAN+rVV10", "starting_structure": "a measured one from the Crystallography Open Database"}, "ground_state": {"method": "r²SCAN+rVV10", "program": "dft", "energy_above_hull_meV_per_atom": 96, "magnetic_order": "ferromagnetic", "kind_of_order_is_decided_in_this_method": false}, "notes_on_the_results": {"notes": ["Electrons, whose edge lies at the zone-boundary point k = (0.5, 0, 0): 110 mₑ at 11° from a, 160 along b and 290 at 11° from the normal to the ab plane, with a harmonic mean of 160. Their density-of-states mass, that of one band with both spins which would hold as many carriers as all their valleys do, is 13.6 mₑ. At the edge's own wavevector, the next band of its spin lies 0.03 eV higher. Among the states within 0.1 eV of the edge, that vertical distance falls to zero. The other spin's edge lies about 1.16 eV higher.", "The gap of these bands, 2.90 eV, is well under HSE06's, 5.30, but HSE06 can overstate the gaps of such compounds, so either may be the nearer.", "A check of the slopes at some points suggests that the interpolation makes the electrons about 11% too heavy.", "The remaining notes are on the crystal's structure and ground state.", "Its volume ends 7% smaller than in the measured structure from which it began. The calculation leaves out thermal and zero-point expansion.", "The magnetic order is undecided, since the lowest states are too close to rank with confidence."], "on_the_method": {"known_error": "We have no test on magnets or on crystals of molecules or on bands as narrow as its electrons' and holes', whose masses depend strongly on the functional, and whose real carriers often hop as small polarons."}}, "run_times": {"this_property": ["r²SCAN+rVV10 single point with band energies, 6 runs (74 atoms, 72 k-points, spin-polarised): from 18 s (bands at 1 k-point) to 2.2 min (bands at 320 k-points) on 16 vCPUs, summing to 9.3 min.", "BoltzTraP2, band interpolation and Boltzmann transport (74 atoms, 6 bands, 111 irreducible k-points): 3 s on 4 vCPUs (Intel Xeon).", "Together these used 2.5 vCPU-hours."]}}